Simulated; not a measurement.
{"formula": "Sc3In2Ga", "space_group": "P4/mmm", "property": "Bader charges", "method": {"name": "r²SCAN, with Bader's analysis of the density", "program": "our DFT code", "known_error": "In our tests on over 100 crystals, our DFT code's and VASP's mean charges of an element differed by 0.01 e in the median, and by about 0.3 e at most, in perchlorates, where our DFT code's match a calculation with all the electrons."}, "notes": ["Sites are numbered by element in the order of the structure's list, and are given only where an element's atoms differ by 0.05 e or more.", "A Bader charge is not an oxidation state: in a salt it's usually smaller, and in an alloy it also counts how the atoms share the space.", "Our own script averages the atoms' charges, and gives any maximum of the density on a bond between two like atoms of a non-metal or metalloid to those atoms.", "Electrons between the atoms, as in an electride, count as an atom's unless the density has a maximum there.", "The remaining notes are on the crystal's structure and ground state.", "r²SCAN can give a metal moments that are too large, or that the real one lacks, and can choose the wrong order."], "caution": "The crystal's structure or ground state is in some doubt; see the notes after the results.", "structure": {"cell": {"a": 3.157, "c": 12.664}, "sites": [["Sc", "1a", 0, 0, 0], ["Sc", "2g", 0, 0, 0.3504], ["In", "2h", 0.5, 0.5, 0.1738], ["Ga", "1d", 0.5, 0.5, 0.5]], "relaxed_in": "r²SCAN", "starting_structure": "a calculated one from the Alexandria database"}, "values": {"mean_charges_e": {"Sc": 1.29, "In": -1.2, "Ga": -1.47}, "charges_of_unlike_sites_e": {"Sc1": 1.23, "Sc2": 1.32}, "mean_basin_volumes_Å3": {"Sc": 13.3, "In": 30.0, "Ga": 26.2}}, "ground_state": {"method": "r²SCAN", "program": "our DFT code", "energy_above_hull_meV_per_atom": 19, "magnetic_order": "antiferromagnetic", "kind_of_order_is_decided_in_this_method": false}, "notes_on_the_results": {"notes": ["The remaining notes are on the crystal's structure and ground state.", "The magnetic order is undecided, since the lowest states are too close to rank with confidence."]}, "run_times": {"this_property": ["Our DFT code, r²SCAN single point with Bader charges (12 atoms, 338 k-points, spin-polarised): 39 s on 16 vCPUs (AMD EPYC)."]}}